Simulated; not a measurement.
{"title": "A matched pair for the selective deposition of Co: CoCp₂, with aniline as the inhibitor, on Ru(0001) and on SiOCH", "precursor": "CoCp₂ [bis(cyclopentadienyl)cobalt]", "inhibitor": "aniline", "co-reactant": "H₂ [hydrogen]", "series": ["Selective deposition: each precursor, after aniline, on two surfaces. The first is bare Ru(0001), and the second is methylated amorphous SiO₂ (a model of SiOCH), with 2.8 Si–CH₃ and 1.4 OH per nm²", "Selective deposition: CoCp₂ [bis(cyclopentadienyl)cobalt], after each inhibitor, on two surfaces. The first is bare Ru(0001), and the second is methylated amorphous SiO₂ (a model of SiOCH), with 2.8 Si–CH₃ and 1.4 OH per nm²"], "method": "Plane-wave PAW DFT, on periodic slabs. Learned potentials quenched any glass and proposed the poses and paths, and r²SCAN+rVV10 refined the lowest, so it gives the structures, bond lengths and charges. The other functionals' energies are single points on those structures, with hybrids only where the slab has a gap. A lower pose or path may exist, and only a few sorts of first reaction were searched. On a layer those were up to three sorts at what is left of the surface, and one attack on the inhibitor.", "known_errors": "Such calculations failed our test of whether they predict a measured selectivity. A kinetic rule, which we fixed beforehand, turned their energies into a call of growth on one surface, on the other, or with no selectivity. It was right for 22 of 50 published cases (44%), where always saying “no selectivity” is right for 25. Of the 25 selective cases it got 6 and had 3 backwards, and it called 9 of the other 25 selective. Where all the functionals agreed it was right for 19 of 38. On 24 further cases it got 11, as does that same guess. This tests the slabs, the energies and that rule together, and says nothing of any one energy's accuracy. The simpler comparisons of rates that are given here weren't tested themselves, and neither they nor the methods' agreement should be read as a forecast of whether or where a film grows. Each surface is one small, ideal patch, which is taken to stay as it is. A rate is that of the most reactive site that was found, however scarce, so a face with few such sites can seem as reactive as one with many. Steps, grain boundaries, dirt, later reactions, the precursor's decomposition in the gas and the growth of nuclei are left out, so a ratio of first steps' rates isn't a film's selectivity. This method's transition states missed our check against measurements: r²SCAN+rVV10 put 18 of 19, mostly of small molecules on silicon and metals, lower against the gas than experiments do, and was off by 0.38 eV on average (76% of their mean size, or 3.7 decades in a rate at 250 °C), and rev-vdW-DF2 by 0.30 eV (59%). A second check judged r²SCAN+rVV10's mean errors by pass marks that we fixed beforehand. Its measurements are mostly of small molecules, and its desorptions mostly of weakly bound ones, near 200 K. The 55 free-energy barriers to desorption from metals were 22% off, mostly too high, which passes, but is no better than guessing one value for all (rev-vdW-DF2 was 30% off, mostly too low, and misses). Without Au and Ag r²SCAN+rVV10's error is 32%, which would miss. The 31 on bare oxides and graphite were 18% off, which passes (rev-vdW-DF2 was 29% off, and misses). The 20 prefactors of desorption were 1.5 decades off, mostly too high, which only just passes, but is no better than guessing one value for all. The 16 free-energy barriers to a first reaction on metals were 26% off, mostly too low, which misses (rev-vdW-DF2 was 26% off, mostly too low, and misses). The 14 free-energy barriers to a layer's decomposition on metals were 51% off, mostly too high, which misses, and is no better than guessing one value for all (rev-vdW-DF2 was 50% off, and misses). The worst was four times too high, in a perfect layer that left its fragments no free site, and 3 more layers gave no value. The 10 chances that a precursor reacts at a collision were 4.2 decades off, too high in 8, which misses, and is no better than guessing one value for all (rev-vdW-DF2 was 4.0 decades off, too high in 8, and misses). About half of those references are our estimates from the dose that saturates a face, whereas the calculation is for its best site. The 12 chances that H₂ or CH₄ reacts at a collision with a metal were 1.6 decades off, too high in 12, which passes (rev-vdW-DF2 was 1.0 decades off, too high in 10, and passes). The 43 full layers' densities were 27% off, which misses. On metals the outcome was right for 42 of 43 molecules that react on heating, and 18 of 27 that leave whole, which misses. Another 5 of its slowest cases hadn't ended. No rate was checked for a precursor of Mo, Ru or Hf, on a native oxide, or for any precursor on a layer. The SiOCH slab may not be in its lowest form. ", "definitions": "Energies are electronic ones, in eV, with no zero-point term. A binding energy, a top and a reaction energy count from the surface and the molecule apart, and are negative where they lie lower. A reaction's top is its highest saddle, or what stands in for one, and its products may lie higher still. Its barrier is that top above the whole molecule's bound state, as it's given. No barrier was searched between that state and the gas or a path's start, so the desorption barrier is taken as the binding's size. A reaction's values are those of the site where its path was followed, and its product may lie lower at another. A table of the fastest reaction's rates takes each method's own fastest at each temperature. But on a layer each reaction's way in from the gas was followed too, and gives the top where it's the harder step. A layer's loss counts from the intact layer, with any co-reactant apart. It's that of one of the better-held molecules, so a weaker one may go sooner, and the last ones later. A method that has no value for it is given r²SCAN+rVV10's in the fates. Those and the uptakes are a freshly dosed layer's, before any co-reactant. A star marks what is bound to the surface, and ·H a molecule or ligand that has taken up a hydrogen.", "rates": {"about": "Rates are by transition-state theory, from each named method's energies on r²SCAN+rVV10's structures, with a value for each temperature. The spread is the range of the methods' logarithms. rev-vdW-DF2 and optB88-vdW are close kin, so their agreement shows little. Gases are ideal, with their translation, rigid rotation, symmetry number and spin. Calculated vibrations are r²SCAN+rVV10's harmonic ones, of the whole molecule and of the surface's light atoms that it engages. A small imaginary one counts as real, and any under 50 cm⁻¹ is raised to that. Estimated vibrations come from a rule of ours, which turns a gas's rigid motions into soft vibrations and is fitted to calculated ones, so their prefactors are only typical ones. On 919 calculated states, most of them outside that fit, it misses the free energy's thermal part by 12% on average (about 13-fold in a rate at 280 °C), and by far more with bulky ligands, so it's shifted to match a like calculated state where there is one. For a bulky precursor that is bonded or reacting on an insulator's layer, that shift instead comes from fits of ours to how tightly its structure is held, made on about 4,000 calculated states. With each face left out in turn, they miss those states' thermal part by 5% on average (about threefold in a rate at 250 °C). They're less sure in the most crowded states, and at a top that is no saddle. On a conductor's layer the same fits are used, and are less sure, since they were made on insulators. They're corrected there by half of their mean miss on the clean face, for that precursor or else for others. Every site is taken to cover 0.2 nm², to match the calculated one, to ignore its neighbours and to trap each molecule that strikes it while it's empty. Desorption follows from that by detailed balance. “At once” marks a constant over kT/h, about 10¹³ s⁻¹, where this theory fails and no spread is given. A reaction's rate is how fast an unreacted site is converted for good, if that were its only reaction. A product can fall back until its by-product leaves, or until a further step uses it up, which is assumed to take a second. Only the time that a site spends unreacted is counted, so a rate can exceed that step's. A layer's group that leaves as a molecule counts as lost only once it's in the gas. An H atom that splits off an arriving molecule on a metal is assumed not to return. The rate includes the wait for a molecule, so it can't exceed the collisions, and methods that all reach that limit may still differ on the barrier. Tunnelling, other conformers and a weakly bound molecule's free gliding are left out, so the spread isn't the whole error. These are single steps on an ideal face, and not rates of growth.", "celsius": [150, 250, 350], "pressures_Pa": {"precursor": 10, "inhibitor": 100, "co-reactant": 100}}, "surfaces": {"Ru(0001)": {"is": "bare Ru(0001)", "work_function_eV": {"r²SCAN+rVV10": 5.15}}, "SiOCH": {"is": "methylated amorphous SiO₂ (a model of SiOCH), with 2.8 Si–CH₃ and 1.4 OH per nm²", "note": "This is one patch of 1.5 nm² of one glass, whose sites differ from each other and from other patches'. It has strained small rings, and hollows about 5 Å deep. Its methyls are all on top, where a real low-k film also has them inside, and often pores.", "slab's_band_edges_from_the_vacuum_eV": {"r²SCAN+rVV10": {"highest_filled": -7.73, "lowest_empty": -1.43}, "HSE06-D3(BJ)": {"highest_filled": -8.57, "lowest_empty": -1.24}}}}, "precursor_on_the_clean_surfaces": {"Ru(0001)": {"cell": "1.01 nm², 64 atoms before the gas, 3×3 k-points and 510 eV", "whole_molecule": {"held_by": "4 bonds between its C and the face's Ru", "shortest_distances_Å": {"its C to the face's Ru": 2.24}, "its_most_stretched_bond": "C–C, by 4%", "bader_charge_of_the_bound_molecule_e": -0.08, "binding_energy_eV": {"r²SCAN+rVV10": -1.92, "rev-vdW-DF2": -1.66, "optB88-vdW": -1.56, "spread": "0.36 eV (19%)"}, "vibrations": "calculated", "desorption": {"log10_prefactor_per_second_at_250_C": 16.9, "log10_rate_constant_per_second": {"r²SCAN+rVV10": [-5.5, -1.2, 1.7], "rev-vdW-DF2": [-2.4, 1.3, 3.8], "optB88-vdW": [-1.2, 2.3, 4.6], "spread": [4.3, 3.5, 2.9]}}}, "fastest_reaction_by_r²SCAN+rVV10_at_250_C": {"equation": "CoCp₂ → C₁₀H₉Co* + H*, by C–H scission", "sort": "scission of one of its C–H bonds", "lengths_at_its_top_Å": {"C–H, parting": 1.45}, "bader_charge_of_the_gas's_atoms_at_its_end_e": -0.34, "barrier_eV": {"r²SCAN+rVV10": 0.31, "rev-vdW-DF2": 0.22, "optB88-vdW": 0.27, "spread": "0.09 eV (29%)"}, "top_eV": {"r²SCAN+rVV10": -1.61, "rev-vdW-DF2": -1.44, "optB88-vdW": -1.29, "spread": "0.32 eV (20%)"}, "reaction_energy_eV": {"r²SCAN+rVV10": -2.55, "rev-vdW-DF2": -2.33, "optB88-vdW": -2.18, "spread": "0.37 eV (15%)"}, "vibrations": "calculated", "log10_prefactor_per_second_at_250_C": 12.2}, "log10_rate_of_the_fastest_reaction_per_site_per_second": {"r²SCAN+rVV10": [4.3, 4.2, 4.2], "rev-vdW-DF2": [4.3, 4.2, 4.2], "optB88-vdW": [4.3, 4.2, 4.2], "spread": [0.0, 0.0, 0.0]}, "other_reactions": [{"equation": "CoCp₂ → Co(C₅H₅)* + C₅H₅*", "doubts": ["Some of these results are doubtful; see the notes after them."], "r²SCAN+rVV10": {"top_eV": -1.55, "reaction_energy_eV": -4.29}, "notes_on_the_results": {"doubts": ["Its saddle is DFT's version of a proposed path's top, and wasn't joined to the reactants and the product, so a higher one may lie on the way.", "On its path the molecule comes near its periodic image, so the values include that contact."]}}]}, "SiOCH": {"cell": "1.45 nm², 109 atoms before the gas, 1×1 k-points and 540 eV", "whole_molecule": {"held_by": "no bond or hydrogen bond, going by distances", "shortest_distances_Å": {"its Co to the face's H": 2.72}, "bader_charge_of_the_bound_molecule_e": 0.03, "binding_energy_eV": {"r²SCAN+rVV10": -0.69, "rev-vdW-DF2": -0.6, "optB88-vdW": -0.83, "HSE06-D3(BJ)": -0.74, "spread": "0.23 eV (33%)"}, "vibrations": "calculated", "desorption": {"log10_prefactor_per_second_at_250_C": 17.1, "log10_rate_constant_per_second": {"r²SCAN+rVV10": [10.3, 11.6, 12.5], "rev-vdW-DF2": [11.4, 12.5, "at once"], "optB88-vdW": [8.7, 10.3, 11.4], "HSE06-D3(BJ)": [9.7, 11.2, 12.1], "spread": [2.7, 2.2, null]}}}, "fastest_reaction_by_r²SCAN+rVV10_at_250_C": {"equation": "O–H* + CoCp₂ → O–Co(C₅H₅)* + CpH", "doubts": ["Some of these results are doubtful; see the notes after them."], "sort": "exchange of its C₅H₅ with the face's O–H", "lengths_at_its_top_Å": {"O–H, parting": 0.97, "H–C, forming": 1.96, "Co–O, forming": 2.51}, "barrier_eV": {"r²SCAN+rVV10": 1.2, "rev-vdW-DF2": 1.19, "optB88-vdW": 1.12, "HSE06-D3(BJ)": 1.1, "spread": "0.10 eV (8%)"}, "top_eV": {"r²SCAN+rVV10": 0.5, "rev-vdW-DF2": 0.58, "optB88-vdW": 0.29, "HSE06-D3(BJ)": 0.36, "spread": "0.29 eV (58%)"}, "reaction_energy_with_the_by_product_in_the_gas_eV": {"r²SCAN+rVV10": 0.81, "rev-vdW-DF2": 1.31, "optB88-vdW": 1.03, "HSE06-D3(BJ)": 0.22, "spread": "1.09 eV (135%)"}, "the_same_with_the_product_settled_to_a_lower_form_which_the_rates_do_not_use_eV": {"r²SCAN+rVV10": 0.68, "rev-vdW-DF2": 1.2, "optB88-vdW": 0.87, "HSE06-D3(BJ)": 0.08, "spread": "1.12 eV (165%)"}, "desorption_barrier_of_the_by_product_eV": {"r²SCAN+rVV10": 1.24, "rev-vdW-DF2": 1.6, "optB88-vdW": 1.68, "HSE06-D3(BJ)": 0.57, "spread": "1.11 eV (90%)"}, "vibrations": "calculated", "log10_prefactor_per_second_at_250_C": 13.0, "notes_on_the_results": {"doubts": ["The total spin changes on its way, and that crossing wasn't calculated."]}}, "log10_rate_of_the_fastest_reaction_per_site_per_second": {"r²SCAN+rVV10": [-6.7, -5.5, -4.6], "rev-vdW-DF2": [-11.0, -8.1, -6.1], "optB88-vdW": [-7.6, -5.4, -3.9], "HSE06-D3(BJ)": [-5.0, -4.1, -3.4], "spread": [6.0, 4.0, 2.7]}}}, "inhibitor_on_the_clean_surfaces": {"Ru(0001)": {"cell": "1.01 nm², 64 atoms before the gas, 3×3 k-points and 510 eV", "whole_molecule": {"held_by": "3 bonds between its C and the face's Ru and 1 bond between its N and the face's Ru", "shortest_distances_Å": {"its C to the face's Ru": 2.15, "its N to the face's Ru": 2.21}, "its_most_stretched_bond": "C–C, by 4%", "bader_charge_of_the_bound_molecule_e": -0.29, "binding_energy_eV": {"r²SCAN+rVV10": -3.48, "rev-vdW-DF2": -3.03, "optB88-vdW": -2.75, "spread": "0.73 eV (21%)"}, "vibrations": "calculated", "desorption": {"log10_prefactor_per_second_at_250_C": 19.0, "log10_rate_constant_per_second": {"r²SCAN+rVV10": [-22.2, -14.3, -8.9], "rev-vdW-DF2": [-16.8, -10.0, -5.3], "optB88-vdW": [-13.5, -7.2, -3.0], "spread": [8.7, 7.1, 5.9]}}}, "fastest_reaction_by_r²SCAN+rVV10_at_250_C": {"equation": "aniline → NHPh* + H*, by N–H scission", "doubts": ["Some of these results are doubtful; see the notes after them."], "sort": "scission of its N–H bond", "lengths_at_its_top_Å": {"N–H, parting": 1.45}, "bader_charge_of_the_gas's_atoms_at_its_end_e": -1.01, "barrier_eV": {"r²SCAN+rVV10": 0.95, "rev-vdW-DF2": 0.91, "optB88-vdW": 0.94, "spread": "0.04 eV (4%)"}, "top_eV": {"r²SCAN+rVV10": -2.53, "rev-vdW-DF2": -2.12, "optB88-vdW": -1.8, "spread": "0.73 eV (29%)"}, "vibrations": "calculated and estimated", "log10_prefactor_per_second_at_250_C": 13.3, "notes_on_the_results": {"doubts": ["By r²SCAN+rVV10 at 250 °C its H could return within a second, so its rate holds only if that H is carried off.", "Its reaction energy is that of a lower form of the product, to which no way was calculated."]}}, "log10_rate_of_the_fastest_reaction_per_site_per_second": {"r²SCAN+rVV10": [4.1, 5.3, 5.3], "rev-vdW-DF2": [4.6, 5.3, 5.3], "optB88-vdW": [4.2, 5.3, 5.3], "spread": [0.5, 0.0, 0.0]}, "other_reactions": [{"equation": "aniline → C₆H₆N* + H*, by C–H scission", "r²SCAN+rVV10": {"top_eV": -2.55}}]}, "SiOCH": {"cell": "1.45 nm², 109 atoms before the gas, 1×1 k-points and 540 eV", "whole_molecule": {"held_by": "1 hydrogen bond between its N and the face's H and 1 hydrogen bond between its H and the face's O", "shortest_distances_Å": {"its N to the face's H": 1.87, "its H to the face's O": 2.24}, "bader_charge_of_the_bound_molecule_e": 0.06, "binding_energy_eV": {"r²SCAN+rVV10": -0.93, "rev-vdW-DF2": -0.91, "optB88-vdW": -1.13, "HSE06-D3(BJ)": -1.05, "ωB97M-V": -0.98, "spread": "0.22 eV (24%)"}, "vibrations": "calculated", "desorption": {"log10_prefactor_per_second_at_250_C": 17.6, "log10_rate_constant_per_second": {"r²SCAN+rVV10": [7.8, 9.7, 10.9], "rev-vdW-DF2": [8.1, 9.9, 11.1], "optB88-vdW": [5.4, 7.8, 9.3], "HSE06-D3(BJ)": [6.3, 8.5, 9.9], "ωB97M-V": [7.2, 9.2, 10.5], "spread": [2.7, 2.1, 1.8]}}}, "fastest_reaction_by_r²SCAN+rVV10_at_250_C": {"equation": "aniline → NHPh* + H*, by N–H scission, opening one of the face's Si–O bonds", "doubts": ["Some of these results are doubtful; see the notes after them."], "sort": "scission of its N–H bond", "lengths_at_its_top_Å": {"N–H, parting": 1.48, "O–Si, parting": 1.95, "H–O, forming": 1.08, "N–Si, forming": 1.84}, "bader_charge_of_the_gas's_atoms_at_its_end_e": -0.11, "barrier_eV": {"r²SCAN+rVV10": 1.51, "rev-vdW-DF2": 1.56, "optB88-vdW": 1.6, "HSE06-D3(BJ)": 1.48, "ωB97M-V": 1.52, "spread": "0.12 eV (8%)"}, "top_eV": {"r²SCAN+rVV10": 0.58, "rev-vdW-DF2": 0.65, "optB88-vdW": 0.48, "HSE06-D3(BJ)": 0.43, "ωB97M-V": 0.53, "spread": "0.22 eV (38%)"}, "vibrations": "calculated", "log10_prefactor_per_second_at_250_C": 12.2, "notes_on_the_results": {"doubts": ["By r²SCAN+rVV10 at 250 °C its product mostly falls back, so its rate rests on the assumed further step, and would be higher if that is quicker."]}}, "log10_rate_of_the_fastest_reaction_per_site_per_second": {"r²SCAN+rVV10": [-7.3, -8.1, -7.2], "rev-vdW-DF2": [-9.6, -8.7, -7.4], "optB88-vdW": [-7.5, -7.0, -5.9], "HSE06-D3(BJ)": [-6.1, -7.3, -6.7], "ωB97M-V": [-6.7, -7.5, -7.1], "spread": [3.5, 1.7, 1.5]}, "other_reactions": [{"equation": "OH* + aniline → NHPh* + H₂O", "r²SCAN+rVV10": {"top_eV": 0.83, "reaction_energy_with_the_by_product_in_the_gas_eV": 0.24}}]}}, "inhibitor_layers": {"Ru(0001)": {"form": "a layer of C₆H₆N from aniline, held by N–Ru and C–Ru bonds (aniline → C₆H₆N* + ½ H₂)", "molecules_in_the_cell": 3, "molecules_per_nm2": 1.9, "height_Å": 2.6, "bonds_to_the_face": {"N–Ru": {"for_each_molecule": 1.0, "mean_Å": 2.14}, "C–Ru": {"for_each_molecule": 4.7, "mean_Å": 2.28}}, "share_of_the_face_hidden_from_above": 0.74, "widest_opening_from_above_Å": 3.6, "widest_opening_with_one_missing_Å": 6.8, "energy_of_adding_the_first_eV": {"r²SCAN+rVV10": -2.85, "rev-vdW-DF2": -2.47, "optB88-vdW": -2.26, "spread": "0.59 eV (21%)"}, "loss_by_H₂": {"equation": "C₆H₆N* + H₂ → aniline + H*", "doubts": ["Some of these results are doubtful; see the notes after them."], "top_eV": {"rev-vdW-DF2": -0.07, "optB88-vdW": 0.04}, "note": "In r²SCAN+rVV10 its top is crossed far faster than this, and the rate is set by the escape of what leaves.", "reaction_energy_with_the_by_product_adsorbed_eV": {"rev-vdW-DF2": -0.86, "optB88-vdW": -0.77}, "reaction_energy_with_the_by_product_in_the_gas_eV": {"r²SCAN+rVV10": 1.84, "rev-vdW-DF2": 1.58, "optB88-vdW": 1.45, "spread": "0.39 eV (21%)"}, "vibrations": "calculated", "log10_rate_per_molecule_per_second": {"r²SCAN+rVV10": [-14.5, -9.3, -6.3], "rev-vdW-DF2": [-10.7, -6.8, -4.2], "optB88-vdW": [-9.2, -5.6, -3.2], "spread": [5.3, 3.7, 3.1]}, "notes_on_the_results": {"doubts": ["The layer is crowded, in that its weakest molecule gains 0.5 eV less than a lone one in r²SCAN+rVV10. Any one molecule's loss can relieve that, so a fast loss may only thin the layer."]}}}, "SiOCH": {"form": "a layer of C₆H₆N and H from aniline, held by N–Si bonds, in which each molecule has opened one of the face's own bonds (aniline → C₆H₆N* + H*)", "doubts": ["Some of these results are doubtful; see the notes after them."], "height_Å": 5.3, "bonds_to_the_face": {"N–Si": {"for_each_molecule": 1.0, "mean_Å": 1.73}}, "hydrogen_bonds": {"the face's O–H to its N": {"for_each_molecule": 0.2, "mean_Å": 1.81}}, "share_of_the_face_hidden_from_above": 0.88, "widest_opening_from_above_Å": 2.2, "widest_opening_with_one_missing_Å": 3.1, "face's_protons_left_in_the_cell": {"O–H": 8}, "energy_of_adding_the_first_eV": {"r²SCAN+rVV10": -0.95, "rev-vdW-DF2": -0.88, "optB88-vdW": -1.04, "HSE06-D3(BJ)": -1.04, "ωB97M-V": -0.98, "spread": "0.16 eV (17%)"}, "notes_on_the_results": {"doubts": ["By r²SCAN+rVV10 this form wouldn't be taken up in 100 s at 100 Pa and then stay for a second, between 100 and 300 °C, so the layer may not form.", "Its first molecule's energy is -0.95 eV in r²SCAN+rVV10, where the separate calculation of its reactions on the clean face gave -0.54, at another site or in another pose or cell.", "The layer with a hole lies 0.5 eV above the best packing of as many molecules, and one of its face's atoms is 3.3 Å from its place on the clean face. So the hole may be more reactive than a site that was never filled."]}}}, "precursor_on_a_full_layer": {"Ru(0001)": {"cell": "1.57 nm², with 139 atoms in the slab and its layer, 2×2 k-points and a cutoff of 510 eV", "not_searched": ["The products of scission of its Co–C₅H₅ bond didn't keep their bonds as DFT relaxed them."], "whole_molecule": {"held_by": "no bond or hydrogen bond, going by distances", "shortest_distances_Å": {"its H to the face's Ru": 2.77}, "height_of_its_Co_above_the_undisturbed_layer's_highest_heavy_atom_Å": 2.7, "bader_charge_of_the_bound_molecule_e": 0.24, "binding_energy_eV": {"r²SCAN+rVV10": -1.0, "rev-vdW-DF2": -0.96, "optB88-vdW": -1.13, "spread": "0.17 eV (17%)"}, "vibrations": "estimated", "desorption": {"log10_prefactor_per_second_at_250_C": 16.5, "log10_rate_constant_per_second": {"r²SCAN+rVV10": [5.9, 7.9, 9.3], "rev-vdW-DF2": [6.3, 8.3, 9.6], "optB88-vdW": [4.3, 6.7, 8.2], "spread": [2.0, 1.6, 1.4]}}}, "fastest_reaction_by_r²SCAN+rVV10_at_250_C": {"equation": "CoCp₂ → C₁₀H₉Co* + H*, by C–H scission", "doubts": ["Some of these results are doubtful; see the notes after them."], "sort": "scission of one of its C–H bonds", "lengths_at_its_top_Å": {"C–H, parting": 1.41}, "barrier_eV": {"r²SCAN+rVV10": 0.22, "rev-vdW-DF2": 0.24, "optB88-vdW": 0.39, "spread": "0.17 eV (77%)"}, "top_eV": {"r²SCAN+rVV10": -0.78, "rev-vdW-DF2": -0.72, "optB88-vdW": -0.75, "spread": "0.06 eV (8%)"}, "reaction_energy_eV": {"r²SCAN+rVV10": -1.69, "rev-vdW-DF2": -1.53, "optB88-vdW": -1.54, "spread": "0.16 eV (9%)"}, "vibrations": "estimated", "log10_prefactor_per_second_at_250_C": 10.7, "notes_on_the_results": {"doubts": ["By r²SCAN+rVV10 at 250 °C its H could return within a second, so its rate holds only if that H is carried off."]}}, "log10_rate_of_the_fastest_reaction_per_site_per_second": {"r²SCAN+rVV10": [4.3, 4.2, 4.1], "rev-vdW-DF2": [4.3, 4.2, 4.0], "optB88-vdW": [4.3, 4.2, 4.1], "spread": [0.0, 0.0, 0.1]}, "other_reactions": [{"equation": "[C₆H₆N]* + CoCp₂ → C₅H₅* + [C₆H₆N]Co(C₅H₅)*, where the inhibitor's group is in square brackets", "r²SCAN+rVV10": {"top_eV": -0.65, "reaction_energy_eV": -1.04}, "notes_on_the_results": {"doubts": ["At 250 °C its product mostly falls back."]}}]}, "SiOCH": "It wasn't calculated, since this layer isn't shown to stay at any of these temperatures, by any of the methods."}, "precursor_on_a_layer_with_one_molecule_missing": {"Ru(0001)": {"cell": "1.57 nm², with 126 atoms in the slab and its layer, 2×2 k-points and a cutoff of 510 eV", "not_searched": ["No further reaction was searched, since in the learned potential the precursor reacts freely with the face itself."], "whole_molecule": {"held_by": "bonding of its C to the face's Ru", "shortest_distances_Å": {"its C to the face's Ru": 2.26}, "height_of_its_Co_above_the_undisturbed_layer's_highest_heavy_atom_Å": 1.8, "bader_charge_of_the_bound_molecule_e": -0.19, "binding_energy_eV": {"r²SCAN+rVV10": -1.57, "rev-vdW-DF2": -1.31, "optB88-vdW": -1.25, "spread": "0.32 eV (20%)"}, "vibrations": "estimated", "desorption": {"log10_prefactor_per_second_at_250_C": 18.5, "log10_rate_constant_per_second": {"r²SCAN+rVV10": [0.8, 4.2, 6.5], "rev-vdW-DF2": [3.9, 6.7, 8.6], "optB88-vdW": [4.6, 7.3, 9.1], "spread": [3.8, 3.1, 2.6]}}}, "fastest_reaction_by_r²SCAN+rVV10_at_250_C": {"equation": "CoCp₂ → C₁₀H₉Co* + H*, by C–H scission", "sort": "scission of one of its C–H bonds", "lengths_at_its_top_Å": {"C–H, parting": 1.45}, "barrier_eV": {"r²SCAN+rVV10": 0.34, "rev-vdW-DF2": 0.24, "optB88-vdW": 0.25, "spread": "0.10 eV (29%)"}, "top_eV": {"r²SCAN+rVV10": -1.23, "rev-vdW-DF2": -1.07, "optB88-vdW": -1.0, "spread": "0.23 eV (19%)"}, "reaction_energy_eV": {"r²SCAN+rVV10": -2.15, "rev-vdW-DF2": -1.99, "optB88-vdW": -1.92, "spread": "0.23 eV (11%)"}, "vibrations": "estimated", "log10_prefactor_per_second_at_250_C": 13.2}, "log10_rate_of_the_fastest_reaction_per_site_per_second": {"r²SCAN+rVV10": [4.3, 4.2, 4.2], "rev-vdW-DF2": [4.3, 4.2, 4.2], "optB88-vdW": [4.3, 4.2, 4.2], "spread": [0.0, 0.0, 0.0]}}, "SiOCH": "It wasn't calculated, since this layer isn't shown to stay at any of these temperatures, by any of the methods."}, "comparison": {"about": "These are calculated steps on ideal slabs, and no forecast of whether or where a film grows, even where the methods agree. A rule that we built on such steps called 22 of 50 published cases of selective deposition rightly (44%), where always saying “no selectivity” gets 25. What follows comes from the same states as the rates above. The precursor's uptake is how often an empty site gains it for at least a second. Where the bound molecule stays that long, every collision is assumed to count, less any that a calculated saddle before that state turns back. Otherwise it's the collisions times the chance of its likeliest reaction that leaves its central atom there. It has a range where a product can fall back or carry that atom off, or where the whole molecule, if it ignored its neighbours, would fill most sites but leaves within a second, as the further step that uses that state up takes a second or no time. Where r²SCAN+rVV10 has a by-product leave within that second, its calculated exit is the further step, and gives no range. By our own criterion the inhibitor stays where a lone molecule takes the layer's form within 100 s at 100 Pa, and then can't return to the gas within a second. A form that loses an H to a metal, or an acidic one to a bare metallic nitride's N or a metal's adsorbed O (whose hop to the metal is assumed), stays instead unless it's over 0.2 eV uphill in free energy, with that H adsorbed or gone as H₂ at 0.1 Pa, and always where we lack the H's energy. The layer is then taken to be complete, unless heat removes one of its molecules, or takes one over the top of a scission on a metal (other than a β hydrogen's), within a second, which may only thin it, and the precursor then has no rate. Nor has it where a form that wouldn't last crosses such a top, or loses one of two fragments other than H, sooner than it returns to the gas. Otherwise, where no form stays the surface is taken to be clean, though a few molecules may still break there, and where only another form does, whose layer wasn't calculated, the precursor has no rate. A layer is full by our own cut-off on what a further molecule gains, and a missing molecule's site is as it was before the inhibitor came. Further bonds, cross-links and reactions of a molecule's leftover ligands are left out, and only a few sorts of loss were searched. A form that has given off a by-product is assumed not to return, though on a hydroxylated oxide it might, by taking a neighbouring OH's proton.", "the_inhibitor's_fate": {"Ru(0001)": {"note": "These leave out its decomposition, which has no calculated rate.", "r²SCAN+rVV10": ["stays unless it decomposes", "stays unless it decomposes", "stays unless it decomposes"], "rev-vdW-DF2": ["stays unless it decomposes", "stays unless it decomposes", "stays unless it decomposes"], "optB88-vdW": ["stays unless it decomposes", "stays unless it decomposes", "stays unless it decomposes"]}, "SiOCH": {"r²SCAN+rVV10": ["doesn't stay by the paths that were found", "doesn't stay by the paths that were found", "doesn't stay"], "rev-vdW-DF2": ["doesn't stay by the paths that were found", "doesn't stay by the paths that were found", "doesn't stay"], "optB88-vdW": ["doesn't stay by the paths that were found", "doesn't stay by the paths that were found", "doesn't stay"], "HSE06-D3(BJ)": ["doesn't stay by the paths that were found", "doesn't stay by the paths that were found", "doesn't stay"], "ωB97M-V": ["doesn't stay by the paths that were found", "doesn't stay by the paths that were found", "doesn't stay"]}}, "log10_of_the_precursor's_uptake_on_Ru(0001)_over_that_on_SiOCH": {"without the inhibitor": {"r²SCAN+rVV10": [11.0, 9.7, 8.8], "rev-vdW-DF2": [15.3, 12.3, 10.3], "optB88-vdW": [11.9, 9.6, 8.0], "spread": [4.3, 2.7, 2.3]}}, "at_250_C": {"the inhibitor": "By r²SCAN+rVV10, on Ru(0001) the inhibitor stays unless it decomposes, and on SiOCH it doesn't stay by the paths that were found. On Ru(0001) one more molecule would still lower the free energy, by about 0.2 eV, so a real layer may be denser, and may block better. On Ru(0001) no rate is given for the layer's loss by heat. ", "without the inhibitor": "By r²SCAN+rVV10, on Ru(0001) the precursor binds by 1.9 eV and stays, and is assumed to be taken up at every collision, which is an upper limit, as any barrier on its way in is left out. On SiOCH the precursor is taken up by reacting (O–H* + CoCp₂ → O–Co(C₅H₅)* + CpH), at about 10^-5 s⁻¹. Its calculated uptake is at least tenfold faster on Ru(0001) by all 3 methods."}}, "run_times": {"about": "Measured hours of all the calculations that this pair draws on, most of which other records share. A card is a GPU.", "programs": ["dft", "dft", "PET-MAD-S 1.6.0", "dft-python", "simple-dftd3 1.7"], "r²SCAN+rVV10": {"core_hours": 2847.1}, "rev-vdW-DF2": {"core_hours": 158.22}, "optB88-vdW": {"core_hours": 145.38}, "HSE06-D3(BJ)": {"core_hours": 25.66, "card_hours": 0.07}, "ωB97M-V": {"core_hours": 31.82, "card_hours": 0.15}, "searches, and other runs": {"core_hours": 490.33, "card_hours": 0.23}}}